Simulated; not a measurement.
{"formula": "Ti2GeC", "space_group": "P6_3/mmc", "property": "relaxed structure and ground state", "method": {"name": "B3LYP", "program": "dft", "in_general": "The crystal is relaxed with density functional theory in a plane-wave PAW code, using B3LYP, a hybrid functional that was fitted to molecules, with a fifth of exact exchange, with spin. DFT starts from a learned potential's guess (PET-MAD or PET-OMat) where that lies near the starting structure, and from the starting structure too where the guess goes far. A few collinear magnetic orders are tried wherever a moment survives, and the relaxation keeps the starting symmetry unless such an order lowers it. All this is at 0 K, for perfectly ordered crystals, without zero-point energy, spin–orbit coupling, a Hubbard U or long-range dispersion forces. Here r²SCAN relaxes each crystal first and searches its magnetic orders. B3LYP then relaxes it again on a coarser k-mesh, and its energy is corrected to the usual mesh by the change that r²SCAN shows between the two. In HSE06, where we tested it, that leaves an error of about 2 meV per atom in an insulator, and up to 20 in a metal. Where both functionals give a crystal no moments and a gap of over 0.15 eV, and r²SCAN shows that the coarser mesh displaces its structure, that is corrected in the same way."}, "notes": ["B3LYP began from r²SCAN's result, and ran on a coarser k-mesh. Its energy is corrected to the usual mesh by the change that r²SCAN shows between the two, which in a metal leaves it uncertain by 5 to 20 meV per atom."], "structure": {"cell": {"a": 3.105, "c": 12.994}, "sites": [["Ti", "4f", "1/3", "2/3", 0.588], ["Ge", "2c", "1/3", "2/3", 0.25], ["C", "2a", 0, 0, 0]], "relaxed_in": "B3LYP", "starting_structure": "a calculated one from the Materials Project", "before_relaxation": {"space_group": "P6_3/mmc", "cell": {"a": 3.087, "c": 12.916}, "sites": [["Ti", "4f", "1/3", "2/3", 0.5893], ["Ge", "2c", "1/3", "2/3", 0.25], ["C", "2a", 0, 0, 0]]}}, "values": {"volume_Å3_per_atom": 13.56, "density_g_per_cm3": 5.52, "band_gap_eV": 0.0, "magnetic_order": "none"}, "notes_on_the_results": {"notes": ["Relaxed Ti₂GeC: space group P6_3/mmc, 8 atoms in the primitive cell, 13.56 Å³ per atom, 5.52 g/cm³", "Neighbours: Ti has 3 C at 2.13 Å, 3 Ge at 2.76 Å and 9 Ti (3 at 2.91 and 6 at 3.10 Å). Ge has 6 Ti at 2.76 Å and 6 Ge at 3.10 Å [anticuboctahedron]. C has 6 Ti at 2.13 Å [CTi₆ octahedron, angles 86 to 94°].", "Formation energy: −0.808 eV per atom, from hcp Ti (space group P6_3/mmc), Ge (space group Fd-3m) and graphite (space group P6_3/mmc).", "Magnetism: no moments. No lower state with moments came from a search in r²SCAN, or from a start with high spins in B3LYP.", "r²SCAN had relaxed the crystal to 13.30 Å³ per atom.", "Band gap (B3LYP): none, so it is a metal."]}, "run_times": {"this_calculation": ["r²SCAN single point, 11 runs (8 atoms): from 4 s (128 k-points, spin-polarised) to 18 s (1,024 k-points, spin-polarised) on 4 vCPUs, summing to 98 s.", "r²SCAN relaxation, 2 runs (8 atoms): 7 s (432 k-points, 5 steps) and 10 s (1,024 k-points, 4 steps) on 4 vCPUs.", "B3LYP single point, 3 runs (8 atoms, 128 k-points): from 23 s to 47 s (spin-polarised) on 16 vCPUs (AMD EPYC), summing to 1.9 min.", "B3LYP relaxation, 2 runs (8 atoms, 128 k-points, 5 steps): 3.4 min and 3.6 min (spin-polarised) on 16 vCPUs.", "Together these used 2.5 vCPU-hours."]}}